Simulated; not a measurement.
{"formula": "CsGeTaS5", "space_group": "P-1", "property": "phonon spectrum", "method": {"name": "harmonic phonons by finite displacements in r²SCAN+rVV10", "program": "Our DFT code for the forces and phonopy 4.13 for the interpolation, with our own scripts for the force constants and sums", "known_error": "In our tests of r²SCAN, 11 of 136 crystals with a measured structure had an imaginary mode, and in 7 crystals whose lowest mode was at 20i to 73i cm⁻¹, VASP's lay within 9 cm⁻¹ of it."}, "notes": ["The force constants are from frozen waves at 8 distinct wavevectors, on a superlattice that is at least 14 Å across.", "The LO–TO splitting is from Born charges and ε∞ found by perturbation theory in our DFT code with r²SCAN.", "The optical frequencies at Γ are without the shift of the longitudinal modes.", "The zone's boundary is listed only where a wave doubles the cell.", "The dispersion's lines are in the reciprocal axes of the conventional cell, and run from Γ up to the wave that doubles the primitive cell. A point with * is interpolated, which is least sure for the lowest branches, and can make a real mode imaginary. At ζ = 0 the longitudinal modes have their shift for that direction.", "A negative frequency is an imaginary one.", "Wavevectors q are in the reciprocal axes of the conventional cell.", "The values leave out spin–orbit coupling.", "The remaining notes are on the crystal's structure and ground state.", "The gap in r²SCAN+rVV10 is typically 20 to 30% too narrow, by our tests."], "caution": "Some of these results are doubtful; see the notes after them.", "structure": {"cell": {"a": 7.036, "b": 7.181, "c": 9.189, "alpha": 69.43, "beta": 77.63, "gamma": 74.09}, "sites": [["Cs", "2i", 0.0921, 0.3666, 0.3175], ["Ge", "2i", 0.4786, 0.7036, 0.3749], ["Ta", "2i", 0.2606, 0.9712, 0.9949], ["S", "2i", 0.0671, 0.7736, 0.9663], ["S", "2i", 0.1918, 0.8695, 0.2897], ["S", "2i", 0.2832, 0.1265, 0.7054], ["S", "2i", 0.4261, 0.6162, 0.6396], ["S", "2i", 0.4268, 0.2467, 0.9945]], "relaxed_in": "r²SCAN+rVV10", "starting_structure": "a calculated one from the Materials Project"}, "values": {"has_imaginary_modes": true, "most_imaginary_frequency_cm-1": -92, "most_imaginary_at": "Γ", "highest_frequency_cm-1": 438, "optical_frequencies_at_gamma_cm-1": [-92, 44, 50, 53, 59, 63, 65, 69, 78, 79, 84, 111, 120, 122, 127, 132, 132, 142, 155, 156, 170, 174, 190, 195, 200, 214, 246, 248, 258, 266, 269, 295, 300, 326, 327, 340, 374, 379, 385, 387, 390, 405, 414, 425, 429], "highest_longitudinal_frequency_at_gamma_cm-1": 436, "frequencies_at_zone_boundary_cm-1": {"q = (0, 1/2, 1/2)": [-91, 19, 27, 37, 46, 47, 56, 58, 60, 66, 68, 77, 84, 89, 109, 120, 122, 128, 132, 133, 142, 155, 157, 170, 173, 191, 196, 200, 216, 245, 248, 260, 268, 268, 295, 306, 325, 326, 342, 374, 380, 384, 387, 393, 411, 414, 428, 430], "q = (0, 1/2, 0)": [-90, 33, 37, 38, 44, 48, 50, 54, 61, 67, 68, 71, 83, 104, 107, 109, 113, 126, 134, 139, 147, 160, 162, 171, 175, 183, 191, 198, 224, 245, 248, 259, 273, 284, 294, 307, 325, 328, 340, 376, 376, 381, 394, 401, 412, 417, 423, 429], "q = (0, 0, 1/2)": [-90, 24, 38, 38, 43, 46, 51, 53, 59, 65, 68, 69, 82, 102, 102, 110, 113, 127, 134, 139, 146, 160, 160, 172, 176, 190, 192, 199, 223, 246, 248, 255, 273, 298, 300, 301, 326, 331, 339, 377, 377, 381, 389, 406, 409, 416, 422, 428], "q = (1/2, 0, 0)": [33, 40, 46, 48, 54, 59, 63, 69, 69, 78, 79, 82, 95, 111, 113, 123, 124, 132, 134, 135, 155, 169, 170, 177, 181, 184, 199, 208, 234, 238, 246, 250, 261, 276, 291, 297, 325, 336, 369, 376, 379, 381, 385, 390, 404, 419, 423, 438], "q = (1/2, 1/2, 1/2)": [37, 47, 48, 49, 50, 60, 64, 69, 70, 76, 79, 89, 97, 111, 112, 120, 124, 131, 133, 135, 155, 168, 172, 176, 183, 185, 200, 210, 235, 238, 242, 247, 262, 276, 292, 296, 325, 337, 369, 372, 378, 378, 385, 394, 407, 419, 424, 435], "q = (1/2, 0, 1/2)": [42, 42, 48, 50, 54, 61, 63, 63, 71, 74, 76, 92, 98, 103, 112, 120, 124, 131, 132, 139, 159, 167, 173, 179, 180, 185, 198, 212, 236, 237, 238, 239, 280, 283, 289, 297, 326, 334, 364, 373, 376, 377, 385, 404, 407, 419, 421, 434], "q = (1/2, 1/2, 0)": [44, 46, 49, 52, 58, 64, 65, 66, 71, 72, 73, 92, 100, 104, 113, 121, 125, 128, 131, 140, 159, 165, 173, 176, 181, 185, 197, 213, 235, 236, 238, 242, 276, 280, 288, 298, 325, 335, 367, 372, 374, 376, 382, 404, 409, 420, 420, 434]}, "dispersion_cm-1": {"(ζ, 0, 0)": {"ζ = 0": [0, 0, 0, 44, 49, 50, 59, 63, 64, 69, 78, 79, 84, 110, 111, 122, 127, 130, 132, 142, 155, 156, 168, 174, 179, 194, 195, 214, 217, 246, 248, 258, 266, 269, 295, 300, 326, 339, 363, 374, 379, 386, 387, 392, 406, 414, 425, 436], "ζ = 1/4*": [18, 24, 45, 49, 53, 54, 57, 65, 66, 73, 81, 82, 83, 110, 116, 124, 127, 128, 133, 133, 155, 162, 170, 175, 183, 190, 195, 211, 224, 241, 243, 259, 264, 273, 293, 299, 325, 338, 366, 376, 379, 383, 385, 392, 405, 416, 424, 437], "ζ = 1/2": [33, 40, 46, 48, 54, 59, 63, 69, 69, 78, 79, 82, 95, 111, 113, 123, 124, 132, 134, 135, 155, 169, 170, 177, 181, 184, 199, 208, 234, 238, 246, 250, 261, 276, 291, 297, 325, 336, 369, 376, 379, 381, 385, 390, 404, 419, 423, 438]}, "(0, ζ, 0)": {"ζ = 0": [-91, 0, 0, 0, 44, 50, 55, 60, 63, 67, 69, 78, 79, 84, 111, 120, 122, 127, 132, 132, 142, 155, 158, 174, 181, 191, 195, 201, 214, 246, 248, 260, 269, 279, 295, 306, 326, 327, 343, 374, 379, 387, 390, 395, 412, 414, 425, 429], "ζ = 1/4*": [-90, 18, 21, 41, 46, 49, 53, 55, 59, 65, 68, 70, 83, 94, 112, 114, 117, 128, 131, 137, 145, 156, 160, 174, 179, 184, 194, 198, 219, 246, 248, 260, 271, 281, 295, 306, 326, 327, 341, 374, 378, 382, 393, 398, 412, 416, 424, 429], "ζ = 1/2": [-90, 33, 37, 38, 44, 48, 50, 54, 61, 67, 68, 71, 83, 104, 107, 109, 113, 126, 134, 139, 147, 160, 162, 171, 175, 183, 191, 198, 224, 245, 248, 259, 273, 284, 294, 307, 325, 328, 340, 376, 376, 381, 394, 401, 412, 417, 423, 429]}, "(0, 0, ζ)": {"ζ = 0": [-91, 0, 0, 0, 44, 50, 53, 60, 63, 66, 69, 78, 79, 84, 111, 120, 122, 127, 132, 133, 142, 155, 157, 174, 190, 193, 195, 200, 214, 246, 248, 258, 269, 295, 300, 306, 326, 330, 340, 374, 379, 387, 389, 403, 408, 414, 425, 429], "ζ = 1/4*": [-90, 15, 19, 34, 45, 49, 51, 57, 61, 63, 67, 70, 83, 92, 111, 114, 117, 128, 131, 138, 144, 156, 158, 175, 181, 192, 193, 199, 219, 246, 248, 256, 271, 296, 299, 304, 326, 330, 340, 375, 378, 384, 389, 405, 408, 415, 424, 428], "ζ = 1/2": [-90, 24, 38, 38, 43, 46, 51, 53, 59, 65, 68, 69, 82, 102, 102, 110, 113, 127, 134, 139, 146, 160, 160, 172, 176, 190, 192, 199, 223, 246, 248, 255, 273, 298, 300, 301, 326, 331, 339, 377, 377, 381, 389, 406, 409, 416, 422, 428]}}, "density_of_states": {"bin_width_cm-1": 25, "percent_of_modes": [1, 8, 13, 6, 7, 8, 7, 8, 3, 5, 4, 5, 2, 4, 3, 7, 7, 3], "percent_imaginary": 0.5}, "mean_frequency_cm-1": null, "zero_point_energy_meV_per_atom": null, "vibrational_entropy_J_per_K_mol_atoms": null, "isochoric_heat_capacity_J_per_K_mol_atoms": null}, "ground_state": {"method": "r²SCAN+rVV10", "program": "our DFT code", "energy_above_hull_meV_per_atom": 0, "magnetic_order": "none"}, "notes_on_the_results": {"notes": ["There are imaginary modes at 4 of the 8 wavevectors that were calculated. The lowest calculated mode is 92i cm⁻¹ at Γ. It has 54% of its kinetic energy on S and 43% on Ta, and moves the atoms mostly along a. S moves furthest. So the crystal would distort at 0 K, unless zero-point motion prevents it. Heat can make such a structure stable, which harmonic phonons can't show.", "The sums over the modes don't count as values, since they need every mode to be real. With every imaginary mode, which is 0.5% of all, taken as a real one of the same size, the sums over the zone give a mean frequency of 203 cm⁻¹, a zero-point energy of 37.8 meV per atom, and at 298 K an entropy of 32.9 and a heat capacity of 22.5 J/(K·mol of atoms). The lowest gap in the spectrum runs from 308 to 324 cm⁻¹."]}, "run_times": {"this_property": ["Our DFT code, r²SCAN+rVV10 single point, 217 runs: from 9 s (16 atoms, 96 k-points) to 47 s (32 atoms, 48 k-points) on 16 vCPUs, summing to 99 min.", "Our DFT code, r²SCAN DFPT permittivity and Born charges with their ground state (16 atoms, 60 k-points, further k-points of its own for the field's response): 85 s on 16 vCPUs (AMD EPYC).", "phonopy, phonon spectrum and thermal properties from given force constants (16 atoms): 5 s on 4 vCPUs (AMD EPYC).", "phonopy, phonon density of states from given force constants (16 atoms): 2 s on 4 vCPUs (AMD EPYC).", "phonopy, phonon dispersion from given force constants (16 atoms): 1 s on 4 vCPUs (AMD EPYC).", "Together these used 27 vCPU-hours."]}}